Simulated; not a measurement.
{"formula": "RbMgPO4", "space_group": "Pna2_1", "property": "band gap", "method": {"name": "HSE06, without phonons or spin–orbit coupling, but for the values that name the coupling", "program": "dft"}, "structure": {"cell": {"a": 8.83, "b": 9.331, "c": 5.402}, "sites": [["Rb", "4a", 0.0032, 0.2172, 0], ["Mg", "4a", 0.1858, 0.5805, 0.0164], ["P", "4a", 0.2031, 0.4156, 0.5168], ["O", "4a", 0.0299, 0.4172, 0.5106], ["O", "4a", 0.235, 0.9417, 0.7533], ["O", "4a", 0.2431, 0.77, 0.1168], ["O", "4a", 0.2383, 0.0348, 0.1903]], "relaxed_in": "r²SCAN", "starting_structure": "a calculated one from the Materials Project"}, "values": {"band_gap_eV": 6.29, "gap_type": "direct", "valence_top_at": "Γ", "conduction_bottom_at": "Γ", "least_direct_gap_eV": 6.29, "band_gap_with_spin_orbit_eV": 6.29}, "ground_state": {"method": "r²SCAN", "program": "dft", "energy_above_hull_meV_per_atom": 0, "band_gap_eV": 5.22, "magnetic_order": "none"}, "notes_on_the_results": {"notes": ["Spin–orbit coupling doesn't change the gap in r²SCAN on this structure, and so is taken not to change HSE06's."], "on_the_method": {"known_error": "In our tests on 19 crystals other than halides to which it gave over 6 eV, HSE06 missed the measured gap, mostly an edge of absorption, by 0.65 eV on average, and was usually too narrow."}}, "run_times": {"this_property": ["HSE06 single point with band energies (28 atoms, 18 k-points, bands at 6 k-points): 27 s on 16 vCPUs (AMD EPYC).", "r²SCAN+SOC single point with band energies (28 atoms, 24 k-points, with a search for the band edges over many further k-points): 2.3 min on 16 vCPUs (AMD EPYC).", "Together these used 44 vCPU-minutes.", "Of these, the runs added for a study of the band edges with spin–orbit coupling (methods run: r²SCAN+SOC) used 37 vCPU-minutes.", "A calculation may also rest on runs that weren't added for it."]}}